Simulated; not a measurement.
{"material": "LaIn₀.₅Y₀.₅O₃/SrHfO₃ on SrHfO₃(001)", "family": "junctions of perovskite oxides", "design": {"substrate": "SrHfO3", "face": "001", "first": "LaIn0.5Y0.5O3", "second": "SrHfO3"}, "junction": "LaIn₀.₅Y₀.₅O₃/SrHfO₃ on SrHfO₃(001)", "structure": "perovskite", "substrate": "SrHfO₃", "face": "(001)", "method": {"program": "dft", "version": "0.2.0 for most permittivities and relaxations of superlattices", "settings": "PAW at 520 eV. Each layer is relaxed in r²SCAN as a strained bulk crystal. Its band edges are those of a dielectric-dependent hybrid, which is PBE0 with its share of exact exchange set once to the inverse of the layer's electronic permittivity in r²SCAN. r²SCAN adds the shifts from a finer k-mesh and from spin–orbit coupling. The potentials at the atoms of an r²SCAN superlattice line up the two layers, whose middles are held while the interfaces relax, and the barriers are the mean of its two interfaces'."}, "check_against_measurements": {"summary": "The barrier for holes was compared with five measured junctions (Schafranek et al., 2011; Treske et al., 2015; Baniecki et al., 2017; Kim et al., 2019; Hoffmann et al., 2026), which are too few for a verdict. Two of the five are photoemission values that their authors think 0.3 and 0.4 eV too small, and two more junctions were left out since laboratories disagree. Its mean error was 0.58 eV in a value, more than the measured values' mean size of 0.34 eV, and 0.43 eV in a change between two junctions, which beats predicting no change (0.73 eV) only through one of the five. Two barriers calculated as 1.1 eV were measured as 0.16 and 0.30 eV, and one calculated as −0.54 eV as 0.15 eV. HSE06, which hadn't been chosen beforehand, did better on the same five, with 0.37 eV in a value and 0.16 eV in a change. The barrier for electrons did worse than predicting no change, with a mean error of 1.2 eV on six junctions, whose values were derived from valence offsets and gaps, or from tunnelling fits that their authors call underestimates (Kim et al., 2017 and 2019; Cho et al., 2021). Alloys and the gaps are unchecked.", "properties": {"barrier for holes": {"bar": "missed, with too few cases, an error in a change of 0.43 eV, against a bar of 0.35 and 0.73 for predicting no change, and an error in a value of 0.58 eV, against a bar of 0.17", "least_change_taken_as_resolved": "0.75 eV"}}, "failed": {"barrier for electrons": "an error in a change of 0.83 eV, against a bar of 0.13 and 0.27 for predicting no change"}}, "warnings": "An alloy is one small ordered cell, the interfaces are undoped, and the atoms don't vibrate. Whether a layer could be grown, or would relax its strain, separate or take another structure, is untested. Each bulk layer keeps a centre of inversion, so a ferroelectric is calculated unpolarised. The superlattice's free planes can polarise. In five junctions with a titanate, barring their moves in the plane changed the r²SCAN line-up by up to 0.05 eV. Relaxed in the DFT code's r²SCAN, eleven alloys' lattice constants lay from 0.1% below to 0.8% above the interpolated ones, so an alloy's strains can be out by that much. Two B cations in equal amounts are in rock-salt order, whose gap may be far from a random alloy's. The layers share an AO plane at one interface and a BO₂ plane at the other, and the barriers are the mean of the two. Those planes leave no charge even where the cations' valences differ, so any electron gas is left out.", "definitions": "The barrier for electrons is the second layer's conduction edge less the first's, and that for holes is the first's valence edge less the second's. Of the four methods, the last is the result, and the only one that the check against measurements speaks of. The substrate only sets the lattice in the plane. Strain is positive under tension, against a lattice that in an alloy is interpolated linearly between calculated ones.", "barriers_from_the_first_layer_into_the_second_eV": {"r²SCAN": {"electrons": -0.422, "holes": 0.452}, "HSE06": {"electrons": -0.365, "holes": 0.488}, "dielectric-dependent hybrid": {"electrons": -0.292, "holes": 0.565}, "that hybrid with spin–orbit coupling": {"electrons": -0.357, "holes": 0.525}}, "calculated_alignment": "staggered (type II)", "layers": [{"material": "LaIn₀.₅Y₀.₅O₃", "is_an_ordered_model_of_an_alloy": true, "strains_along_the_cell_vectors_in_the_plane_percent": [-2.36, -2.36], "principal_strains_in_the_plane_percent": [-2.36, -2.36], "strain_along_the_growth_percent": 2.86, "mean_bonds_A": {"In–O": 2.171, "Y–O": 2.23}, "mean_B_O_B_angles_degrees": {"in the plane": 141.6, "across the plane": 142.5}, "electronic_permittivity_r2scan": 4.33, "share_of_exact_exchange": 0.231, "orbitals_of_the_edges_r2scan": {"valence": {"O 2p": 0.933, "In 4d": 0.017, "Y 4p": 0.006, "La 5p": 0.026, "La 5d": 0.014}, "conduction": {"O 2s": 0.199, "O 2p": 0.093, "In 5s": 0.12, "Y 4s": 0.009, "Y 5s": 0.075, "Y 4d": 0.01, "La 5s": 0.024, "La 6s": 0.282, "La 5d": 0.009, "La 4f": 0.178}}, "gap_eV": {"r²SCAN": 4.732, "HSE06": 5.718, "dielectric-dependent hybrid": 6.268, "that hybrid with spin–orbit coupling": 6.269}, "structure_before_relaxing_A": {"symbols": ["O", "O", "O", "O", "O", "O", "O", "O", "O", "O", "O", "O", "In", "Y", "Y", "In", "La", "La", "La", "La"], "cell": [[5.78, 0.0, 0.0], [0.0, 5.78, 0.0], [0.0, 0.0, 8.493086]], "positions": [[1.3005, 1.5895, -0.212331], [4.1905, 1.3005, 0.212331], [1.5895, 4.4795, -0.212331], [4.4795, 4.1905, 0.212331], [0.288995, 0.0, 2.123272], [2.601005, 2.89, 2.123272], [1.3005, 1.5895, 4.458874], [4.1905, 1.3005, 4.034212], [1.5895, 4.4795, 4.458874], [4.4795, 4.1905, 4.034212], [-0.288995, 0.0, 6.369815], [3.178995, 2.89, 6.369815], [0.0, 0.0, 0.0], [2.89, 2.89, 0.0], [0.0, 0.0, 4.246543], [2.89, 2.89, 4.246543], [2.89, 0.0, 2.123272], [0.0, 2.89, 2.123272], [2.89, 0.0, 6.369815], [0.0, 2.89, 6.369815]]}, "structure_after_relaxing_A": {"symbols": ["O", "O", "O", "O", "O", "O", "O", "O", "O", "O", "O", "O", "In", "Y", "Y", "In", "La", "La", "La", "La"], "cell": [[5.78, 0.0, 0.0], [0.0, 5.78, 0.0], [0.115866, 0.0, 8.611491]], "positions": [[1.216289, 1.729611, 8.061636], [4.08294, 1.134674, 0.596853], [1.812926, 4.645326, 8.014638], [4.679577, 4.050389, 0.549855], [0.711398, 0.259379, 2.133609], [2.236535, 3.149379, 2.172136], [1.250873, 1.755326, 4.902599], [4.048356, 1.160389, 3.75589], [1.84751, 4.619611, 4.855601], [4.644993, 4.024674, 3.708892], [5.184468, -0.259379, 6.477882], [3.659331, 2.630621, 6.439355], [-0.0, 0.0, -0.0], [2.89, 2.89, -0.0], [0.057933, 0.0, 4.305746], [2.947933, 2.89, 4.305746], [3.014021, -0.266528, 2.182532], [-0.066088, 2.623472, 2.123214], [2.881845, 0.266528, 6.428959], [0.181954, 3.156528, 6.488278]]}}, {"material": "SrHfO₃", "is_an_ordered_model_of_an_alloy": false, "strains_along_the_cell_vectors_in_the_plane_percent": [0.0, 0.0], "principal_strains_in_the_plane_percent": [0.0, 0.0], "strain_along_the_growth_percent": -0.1, "mean_bonds_A": {"Hf–O": 2.082}, "mean_B_O_B_angles_degrees": {"in the plane": 158.0, "across the plane": 157.3}, "electronic_permittivity_r2scan": 4.08, "share_of_exact_exchange": 0.245, "orbitals_of_the_edges_r2scan": {"valence": {"O 2p": 0.979, "Hf 5p": 0.009, "Hf 4f": 0.009}, "conduction": {"O 2p": 0.023, "Hf 5d": 0.977}}, "gap_eV": {"r²SCAN": 4.762, "HSE06": 5.842, "dielectric-dependent hybrid": 6.542, "that hybrid with spin–orbit coupling": 6.437}, "structure_before_relaxing_A": {"symbols": ["O", "O", "O", "O", "O", "O", "O", "O", "O", "O", "O", "O", "Hf", "Hf", "Hf", "Hf", "Sr", "Sr", "Sr", "Sr"], "cell": [[5.78, 0.0, 0.0], [0.0, 5.78, 0.0], [0.0, 0.0, 8.174]], "positions": [[1.3005, 1.5895, -0.204354], [4.1905, 1.3005, 0.204354], [1.5895, 4.4795, -0.204354], [4.4795, 4.1905, 0.204354], [0.288995, 0.0, 2.0435], [2.601005, 2.89, 2.0435], [1.3005, 1.5895, 4.291354], [4.1905, 1.3005, 3.882646], [1.5895, 4.4795, 4.291354], [4.4795, 4.1905, 3.882646], [-0.288995, 0.0, 6.1305], [3.178995, 2.89, 6.1305], [0.0, 0.0, 0.0], [2.89, 2.89, 0.0], [0.0, 0.0, 4.087], [2.89, 2.89, 4.087], [2.89, 0.0, 2.0435], [0.0, 2.89, 2.0435], [2.89, 0.0, 6.1305], [0.0, 2.89, 6.1305]]}, "structure_after_relaxing_A": {"symbols": ["O", "O", "O", "O", "O", "O", "O", "O", "O", "O", "O", "O", "Hf", "Hf", "Hf", "Hf", "Sr", "Sr", "Sr", "Sr"], "cell": [[5.78, 0.0, 0.0], [0.0, 5.78, 0.0], [0.0, 0.0, 8.165971]], "positions": [[1.258834, 1.631939, 7.868337], [4.148834, 1.258061, 0.297634], [1.631166, 4.521939, 7.868337], [4.521166, 4.148061, 0.297634], [0.401186, 0.085236, 2.041493], [2.488814, 2.975236, 2.041493], [1.258834, 1.631939, 4.380619], [4.148834, 1.258061, 3.785352], [1.631166, 4.521939, 4.380619], [4.521166, 4.148061, 3.785352], [5.378814, -0.085236, 6.124478], [3.291186, 2.804764, 6.124478], [0.0, -0.0, 0.0], [2.89, 2.89, 0.0], [0.0, -0.0, 4.082985], [2.89, 2.89, 4.082985], [2.920669, -0.14694, 2.041493], [-0.030669, 2.74306, 2.041493], [2.859331, 0.14694, 6.124478], [0.030669, 3.03694, 6.124478]]}}], "superlattice": {"thicknesses_A": {"LaIn₀.₅Y₀.₅O₃": 23.7, "SrHfO₃": 26.5}, "atoms_held": [1, 3, 6, 8, 11, 14, 17, 20, 23, 26, 29, 31, 34, 36, 39, 42, 45, 48, 51, 53, 56, 59, 63, 66, 70, 73, 76, 79, 82, 85, 89, 92, 95, 98, 102, 105, 108, 111, 115, 118], "structure_before_relaxing_A": {"symbols": ["O", "O", "O", "O", "O", "O", "O", "O", "O", "O", "O", "O", "O", "O", "O", "O", "O", "O", "O", "O", "O", "O", "O", "O", "O", "O", "O", "O", "O", "O", "O", "O", "O", "In", "In", "In", "Y", "Y", "Y", "Y", "Y", "In", "In", "In", "La", "La", "La", "La", "La", "La", "La", "La", "La", "La", "La", "O", "O", "O", "O", "O", "O", "O", "O", "O", "O", "O", "O", "O", "O", "O", "O", "O", "O", "O", "O", "O", "O", "O", "O", "O", "O", "O", "O", "O", "O", "O", "O", "O", "O", "O", "O", "O", "O", "O", "Hf", "Hf", "Hf", "Hf", "Hf", "Hf", "Hf", "Hf", "Hf", "Hf", "Hf", "Hf", "Hf", "Sr", "Sr", "Sr", "Sr", "Sr", "Sr", "Sr", "Sr", "Sr", "Sr", "Sr", "Sr", "Sr"], "cell": [[5.78, 0.0, 0.0], [0.0, 5.78, 0.0], [0.318632, 0.0, 50.221006]], "positions": [[1.419055, 1.729611, 49.671151], [1.216289, 1.729611, 8.061636], [1.332155, 1.729611, 16.673127], [4.198806, 1.134674, 9.208344], [4.314672, 1.134674, 17.819835], [2.015692, 4.645326, 49.624153], [1.812926, 4.645326, 8.014638], [1.928792, 4.645326, 16.626129], [4.795443, 4.050389, 9.161346], [4.911309, 4.050389, 17.772837], [0.711398, 0.259379, 2.133609], [0.827264, 0.259379, 10.7451], [0.94313, 0.259379, 19.356591], [2.236535, 3.149379, 2.172136], [2.352401, 3.149379, 10.783627], [2.468267, 3.149379, 19.395118], [1.250873, 1.755326, 4.902599], [1.366739, 1.755326, 13.51409], [1.482605, 1.755326, 22.125581], [4.048356, 1.160389, 3.75589], [4.164222, 1.160389, 12.367381], [4.280088, 1.160389, 20.978872], [1.84751, 4.619611, 4.855601], [1.963376, 4.619611, 13.467092], [2.079242, 4.619611, 22.078583], [4.644993, 4.024674, 3.708892], [4.760859, 4.024674, 12.320383], [4.876725, 4.024674, 20.931874], [5.184468, 5.520621, 6.477882], [5.300334, 5.520621, 15.089373], [3.659331, 2.630621, 6.439355], [3.775197, 2.630621, 15.050846], [3.891063, 2.630621, 23.662337], [0.0, 0.0, -0.0], [0.115866, 0.0, 8.611491], [0.231732, 0.0, 17.222982], [3.005866, 2.89, 8.611491], [3.121732, 2.89, 17.222982], [0.057933, 0.0, 4.305746], [0.173799, 0.0, 12.917237], [0.289665, 0.0, 21.528728], [2.947933, 2.89, 4.305746], [3.063799, 2.89, 12.917237], [3.179665, 2.89, 21.528728], [3.014021, 5.513472, 2.182532], [3.129887, 5.513472, 10.794023], [3.245753, 5.513472, 19.405514], [5.713912, 2.623472, 2.123214], [5.829778, 2.623472, 10.734705], [0.165644, 2.623472, 19.346196], [2.881845, 0.266528, 6.428959], [2.997711, 0.266528, 15.04045], [0.181954, 3.156528, 6.488278], [0.29782, 3.156528, 15.099769], [0.413686, 3.156528, 23.71126], [1.577466, 1.631939, 25.425459], [1.577466, 1.631939, 33.59143], [1.577466, 1.631939, 41.757401], [4.467466, 1.258061, 26.020727], [4.467466, 1.258061, 34.186698], [4.467466, 1.258061, 42.352669], [4.148834, 1.258061, 0.297634], [1.949797, 4.521939, 25.425459], [1.949798, 4.521939, 33.59143], [1.949797, 4.521939, 41.757401], [4.839798, 4.148061, 26.020727], [4.839798, 4.148061, 34.186698], [4.839798, 4.148061, 42.352669], [4.521166, 4.148061, 0.297634], [0.719818, 0.085236, 27.764586], [0.719818, 0.085236, 35.930557], [0.719818, 0.085236, 44.096528], [2.807446, 2.975236, 27.764586], [2.807446, 2.975236, 35.930557], [2.807446, 2.975236, 44.096528], [1.577466, 1.631939, 30.103712], [1.577466, 1.631939, 38.269683], [1.577466, 1.631939, 46.435654], [4.467466, 1.258061, 29.508445], [4.467466, 1.258061, 37.674416], [4.467466, 1.258061, 45.840387], [1.949797, 4.521939, 30.103712], [1.949797, 4.521939, 38.269683], [1.949797, 4.521939, 46.435654], [4.839798, 4.148061, 29.508445], [4.839798, 4.148061, 37.674416], [4.839798, 4.148061, 45.840387], [5.697446, 5.694764, 23.6816], [5.697446, 5.694764, 31.847571], [5.697446, 5.694764, 40.013542], [5.697446, 5.694764, 48.179513], [3.609817, 2.804764, 31.847571], [3.609818, 2.804764, 40.013542], [3.609817, 2.804764, 48.179513], [0.318632, 0.0, 25.723093], [0.318632, 0.0, 33.889064], [0.318632, 0.0, 42.055035], [3.208631, 2.89, 25.723093], [3.208632, 2.89, 33.889064], [3.208631, 2.89, 42.055035], [2.89, 2.89, 0.0], [0.318632, 0.0, 29.806078], [0.318632, 0.0, 37.972049], [0.318632, 0.0, 46.13802], [3.208632, 2.89, 29.806078], [3.208631, 2.89, 37.972049], [3.208632, 2.89, 46.13802], [3.2393, 5.63306, 27.764586], [3.2393, 5.63306, 35.930557], [3.2393, 5.63306, 44.096528], [0.287962, 2.74306, 27.764586], [0.287962, 2.74306, 35.930557], [0.287962, 2.74306, 44.096528], [3.177962, 0.14694, 23.6816], [3.177962, 0.14694, 31.847571], [3.177962, 0.14694, 40.013542], [3.177962, 0.14694, 48.179513], [0.349301, 3.03694, 31.847571], [0.349301, 3.03694, 40.013542], [0.349301, 3.03694, 48.179513]]}, "structure_after_relaxing_A": {"symbols": ["O", "O", "O", "O", "O", "O", "O", "O", "O", "O", "O", "O", "O", "O", "O", "O", "O", "O", "O", "O", "O", "O", "O", "O", "O", "O", "O", "O", "O", "O", "O", "O", "O", "In", "In", "In", "Y", "Y", "Y", "Y", "Y", "In", "In", "In", "La", "La", "La", "La", "La", "La", "La", "La", "La", "La", "La", "O", "O", "O", "O", "O", "O", "O", "O", "O", "O", "O", "O", "O", "O", "O", "O", "O", "O", "O", "O", "O", "O", "O", "O", "O", "O", "O", "O", "O", "O", "O", "O", "O", "O", "O", "O", "O", "O", "O", "Hf", "Hf", "Hf", "Hf", "Hf", "Hf", "Hf", "Hf", "Hf", "Hf", "Hf", "Hf", "Hf", "Sr", "Sr", "Sr", "Sr", "Sr", "Sr", "Sr", "Sr", "Sr", "Sr", "Sr", "Sr", "Sr"], "cell": [[5.78, 0.0, 0.0], [0.0, 5.78, 0.0], [0.318632, 0.0, 50.221006]], "positions": [[1.508161, 1.80237, 49.969857], [1.216289, 1.729611, 8.061636], [1.337453, 1.723009, 16.660921], [4.198806, 1.134674, 9.208344], [4.314002, 1.137714, 17.836748], [2.135001, 4.631303, 49.970951], [1.812926, 4.645326, 8.014638], [1.920576, 4.641076, 16.617742], [4.795443, 4.050389, 9.161346], [4.906458, 4.057137, 17.79747], [0.646117, 0.235616, 2.149271], [0.827264, 0.259379, 10.7451], [0.93576, 0.263556, 19.351468], [2.307714, 3.100001, 2.10267], [2.352401, 3.149379, 10.783627], [2.463739, 3.150623, 19.378776], [1.246078, 1.762956, 4.878829], [1.366739, 1.755326, 13.51409], [1.40307, 1.797629, 22.061157], [4.031836, 1.16078, 3.720704], [4.164222, 1.160389, 12.367381], [4.248384, 1.156432, 21.017501], [1.839725, 4.61719, 4.817806], [1.963376, 4.619611, 13.467092], [2.001579, 4.563216, 22.042474], [4.638817, 4.026557, 3.667232], [4.760859, 4.024674, 12.320383], [4.86302, 4.007549, 20.99794], [5.173516, 5.514837, 6.475008], [5.300334, 5.520621, 15.089373], [3.659224, 2.624637, 6.428261], [3.775197, 2.630621, 15.050846], [3.786275, 2.76364, 23.715568], [0.045155, 0.00735, 0.035258], [0.115866, 0.0, 8.611491], [0.227885, 0.003216, 17.225164], [3.005866, 2.89, 8.611491], [3.121127, 2.891235, 17.224419], [0.028216, 0.004779, 4.300635], [0.173799, 0.0, 12.917237], [0.29556, -0.002665, 21.51527], [2.959896, 2.891831, 4.289769], [3.063799, 2.89, 12.917237], [3.136706, 2.883189, 21.519468], [2.979367, 5.536018, 2.114294], [3.129887, 5.513472, 10.794023], [3.236745, 5.515489, 19.420393], [5.730886, 2.646522, 2.073101], [5.829778, 2.623472, 10.734705], [0.160807, 2.631127, 19.37707], [2.866929, 0.263966, 6.412748], [2.997711, 0.266528, 15.04045], [0.183083, 3.153103, 6.48198], [0.29782, 3.156528, 15.099769], [0.385435, 3.133872, 23.629493], [1.539509, 1.675262, 25.344972], [1.577466, 1.631939, 33.59143], [1.578954, 1.634799, 41.761417], [4.456963, 1.261765, 26.081553], [4.467466, 1.258061, 34.186698], [4.46757, 1.258363, 42.35506], [4.081954, 1.263449, 0.528476], [1.922722, 4.507681, 25.369195], [1.949798, 4.521939, 33.59143], [1.952708, 4.523265, 41.764009], [4.841963, 4.147448, 26.081022], [4.839798, 4.148061, 34.186698], [4.84335, 4.147703, 42.356141], [4.558861, 4.082654, 0.511408], [0.744776, 0.098748, 27.761192], [0.719818, 0.085236, 35.930557], [0.720725, 0.091379, 44.106948], [2.793772, 2.975408, 27.756943], [2.807446, 2.975236, 35.930557], [2.816995, 2.975283, 44.111343], [1.581252, 1.632726, 30.107732], [1.577466, 1.631939, 38.269683], [1.585017, 1.64727, 46.456662], [4.475329, 1.265399, 29.507841], [4.467466, 1.258061, 37.674416], [4.473108, 1.269563, 45.850028], [1.95005, 4.522049, 30.101625], [1.949797, 4.521939, 38.269683], [1.966432, 4.53321, 46.447997], [4.834896, 4.157828, 29.503926], [4.839798, 4.148061, 37.674416], [4.846493, 4.152745, 45.847328], [5.583037, 5.584307, 23.734998], [5.70016, 5.695178, 31.844885], [5.697446, 5.694764, 40.013542], [5.673635, 5.667412, 48.174868], [3.609876, 2.807247, 31.844559], [3.609818, 2.804764, 40.013542], [3.638611, 2.7912, 48.226159], [0.286132, 0.021493, 25.719941], [0.318632, 0.0, 33.889064], [0.321357, 0.001911, 42.066044], [3.235482, 2.905088, 25.708329], [3.208632, 2.89, 33.889064], [3.211237, 2.891411, 42.061762], [2.860625, 2.902424, 0.028553], [0.323179, 0.001838, 29.804326], [0.318632, 0.0, 37.972049], [0.321819, 0.013581, 46.169009], [3.207931, 2.889243, 29.801968], [3.208631, 2.89, 37.972049], [3.220415, 2.900563, 46.152211], [3.242307, 5.626494, 27.789193], [3.2393, 5.63306, 35.930557], [3.24362, 5.638467, 44.109472], [0.290786, 2.744594, 27.784913], [0.287962, 2.74306, 35.930557], [0.293183, 2.747702, 44.107326], [3.128459, 0.225867, 23.615347], [3.179688, 0.146409, 31.851756], [3.177962, 0.14694, 40.013542], [3.189749, 0.173288, 48.176721], [0.349492, 3.037373, 31.852083], [0.349301, 3.03694, 40.013542], [0.358771, 3.086921, 48.180517]]}}, "run_times": ["r²SCAN relaxation of a strained layer in the DFT code, 4 runs (20 atoms): 47 to 96 s each on 16 vCPUs (Intel Xeon).", "r²SCAN bands and permittivity of a strained layer in the DFT code, 2 runs (20 atoms): 95 to 124 s each on 16 vCPUs (AMD EPYC, Intel Xeon).", "r²SCAN, HSE06, dielectric-dependent hybrid and spin–orbit levels of a strained layer in the DFT code, 2 runs (20 atoms): 177 to 188 s each on 16 vCPUs (AMD EPYC).", "r²SCAN relaxation of the superlattice (120 atoms): 317 s on 16 vCPUs (AMD EPYC)."]}